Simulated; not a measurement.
{"formula": "YPdBi", "space_group": "F-43m", "property": "surface energy and band edges", "of": {"face": "(1 1 1)", "terminations": ["Bi, with Pd at 0.96 Å beneath it as cut", "Y, with Pd at 0.96 Å beneath it as cut"]}, "method": {"name": "r²SCAN on a slab, with HSE06 for the band edges that are marked so", "program": "dft", "known_error": "In our tests on ten faces, ionisation energies were on average 0.4 eV off in HSE06 and 0.8 in r²SCAN, and up to 1.1 and 1.7 too low (MgO), and seven faces' affinities 0.3 and 0.4 eV off on average, and up to 0.9 and 1.2; the surface energy is untested."}, "notes": ["The band edges given are the crystal's own.", "The surface stress is rough: in our test on one face of a metal, it went from 0.8 to 1.9 N/m with the mesh and the thickness.", "The cut breaks 15.5 Y–Bi (3.34 Å), 5.2 Pd–Bi (2.90 Å) and 5.2 Y–Pd (2.90 Å) bonds per nm², for the two new faces together.", "The slab's two sides differ, so its energy and stress are their means, and any pair of numbers is in the order of the terminations.", "The slab is bare and stoichiometric. A learned potential (PET-OMat) chose its cut and starting positions, from which r²SCAN relaxed it, with its middle held. A reconstruction may have been missed.", "The remaining notes are on the crystal's structure and ground state.", "The ground state's two gaps alone don't show whether spin–orbit coupling has inverted the bands.", "Without spin–orbit coupling, the gap in r²SCAN of a compound of Pb, Bi or Po can be far wider than the real one, as it is in PbTe and Bi₂Te₃.", "With spin–orbit coupling a gap in r²SCAN is usually too narrow, unless the bands are inverted, so it needn't be nearer the real one than the gap without."], "caution": "Some of these results are doubtful; see the notes after them.", "values": {"mean_surface_energy_J_per_m2": 1.43, "ionisation_energy_eV": [4.69, 2.99], "electron_affinity_eV": [4.5, 2.81], "ionisation_energy_hse06_eV": [4.7, 3.12], "electron_affinity_hse06_eV": [4.39, 2.81], "work_function_eV": [4.89, 3.19], "mean_tensile_surface_stress_averaged_over_directions_N_per_m": 0.8, "outer_atoms_move_out_from_slab_middle_A": [{"Bi": -0.14}, {"Y": -0.06}]}, "structure": {"cell": {"a": 6.686}, "sites": [["Y", "4a", 0, 0, 0], ["Pd", "4c", 0.25, 0.25, 0.25], ["Bi", "4b", 0.5, 0.5, 0.5]], "relaxed_in": "r²SCAN", "starting_structure": "a calculated one from the Materials Project", "slab": {"atoms": 18, "thickness_A": 23.2, "surface_cell": {"a": 4.73, "b": 4.73, "gamma": 120.0}}}, "ground_state": {"method": "r²SCAN", "program": "dft", "energy_above_hull_meV_per_atom": 0, "magnetic_order": "none"}, "notes_on_the_results": {"notes": ["The slab has no gap, because its faces have states of their own or charge passes between them. Moments or a larger reconstruction could open a gap and lower the energy.", "In the slab's middle the Fermi level lies 0.2 eV under the crystal's gap. In a thick crystal, charge would pass between the face and the inside and bend the bands, so the ionisation energy and the affinity may be too low by about as much.", "HSE06 was run on a mesh that is coarse for a slab with no gap, so its band edges are less sure.", "The values leave out spin–orbit coupling, which takes the crystal's gap from 0.18 to 0.06 eV, and can move both band edges. If it inverts the bands, the real face may have states that cross the gap."]}, "run_times": {"this_property": ["The learned potential PET-OMat, first guess at the structure, which DFT may not use (3 atoms): 9 s on 4 vCPUs (Intel Xeon).", "The learned potential PET-OMat, screening and relaxations of candidate slabs, 3 runs (at most 128 atoms): from 34 s (1 face) to 84 s (8 faces) on 16 vCPUs (AMD EPYC), summing to 2.6 min.", "r²SCAN single point, 17 runs: from 8 s (3 atoms, 324 k-points) to 12 min (30 atoms, 81 k-points, cell with vacuum) on 4 vCPUs, summing to 23 min.", "r²SCAN single point, 6 runs (cell with vacuum): from 12 s (18 atoms, 144 k-points) to 75 s (42 atoms, 81 k-points) on 16 vCPUs, summing to 4.9 min.", "r²SCAN relaxation in a fixed cell, 4 runs (cell with vacuum): from 28 s (12 atoms, 25 k-points, 4 steps) to 1.9 min (30 atoms, 16 k-points, 4 steps) on 4 vCPUs (Intel Xeon), summing to 4.0 min.", "r²SCAN relaxation in a fixed cell, 7 runs (cell with vacuum): from 8 s (12 atoms, 64 k-points, 4 steps) to 83 s (21 atoms, 64 k-points, 4 steps) on 16 vCPUs, summing to 4.1 min.", "r²SCAN relaxation in a fixed cell (30 atoms, 36 k-points, cell with vacuum, 3 steps): 5 s on one H100 GPU.", "r²SCAN single point with band energies, 3 runs (cell with vacuum): from 66 s (21 atoms, 144 k-points, bands at 28 k-points) to 79 s (42 atoms, 81 k-points, bands at 16 k-points) on 16 vCPUs (AMD EPYC), summing to 3.5 min.", "r²SCAN single point with band energies (3 atoms, 6×6×6 k-mesh, bands at 1 k-point): 4 s on 4 vCPUs (Intel Xeon).", "HSE06 single point with band energies, 4 runs (3 atoms, 6×6×6 k-mesh): from 11 s (bands at 1 k-point) to 15 s (bands at 2 k-points) on 16 vCPUs (AMD EPYC), summing to 53 s.", "HSE06 single point, 4 runs (cell with vacuum): from 30 s (15 atoms, 25 k-points) to 2.1 min (21 atoms, 15 k-points) on 16 vCPUs, summing to 4.8 min.", "Together these used 7.4 vCPU-hours and 5 s of an H100.", "These runs were for 4 cuts of its faces together."]}}